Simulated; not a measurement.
{"formula": "Mo3CrGa2C2", "space_group": "P3m1", "property": "magnetic moments under pressure", "method": {"name": "r²SCAN, from cells of slightly less and more volume with the shape and atoms relaxed, at 0 K", "program": "dft", "known_error": "In our tests of r²SCAN on three strongly magnetic metals, the net moment's fall with pressure was within 12% of the measured one in two of them, but three times too small in YFe₂, and in 29 crystals whose d ln m/d ln V was 1 or more, another meta-GGA found no magnetic order in half, and typically differed by a factor of two in the rest."}, "notes": ["The remaining notes are on the crystal's structure and ground state.", "r²SCAN puts the magnetic metals Cr, Fe and Co too low in energy beside many of their compounds, so one that has been made can seem unstable, most of all where that element is among its competing phases.", "r²SCAN can give a metal moments that are too large, or that the real one lacks, and can choose the wrong order."], "caution": "The crystal's structure or ground state is in some doubt; see the notes after the results.", "structure": {"cell": {"a": 3.029, "c": 13.014}, "sites": [["Mo", "1a", 0, 0, 0], ["Mo", "1a", 0, 0, 0.3229], ["Mo", "1b", "1/3", "2/3", 0.505], ["Cr", "1b", "1/3", "2/3", 0.83], ["Ga", "1a", 0, 0, 0.6688], ["Ga", "1b", "1/3", "2/3", 0.1615], ["C", "1c", "2/3", "1/3", 0.4145], ["C", "1c", "2/3", "1/3", 0.906]], "relaxed_in": "r²SCAN", "starting_structure": "a calculated one from the Open Quantum Materials Database"}, "values": {"log_moment_slope_with_log_volume": 1.5, "hydrostatic_bulk_modulus_GPa": 187}, "ground_state": {"method": "r²SCAN", "program": "dft", "energy_above_hull_meV_per_atom": 23, "magnetic_order": "ferromagnetic", "kind_of_order_is_decided_in_this_method": false}, "notes_on_the_results": {"notes": ["With 2% less and more volume (steps of 0.02 in ln V), and the shape and atoms relaxed, in the same magnetic order, the pressure changes by +3.90 and −3.58 GPa, which is a bulk modulus of 187 GPa. Each 1% of volume changes a by 0.35% and c by 0.29%.", "The integral of the spin density's size, which is 0.41 μB per atom, changes by −3.17% when squeezed and by +2.83% when stretched, so d ln m/d ln V is 1.50. The net moment changes by −0.051 and +0.036 μB per formula unit.", "The remaining notes are on the crystal's structure and ground state.", "The magnetic order is undecided, since the lowest states are too close to rank with confidence."]}, "run_times": {"this_property": ["r²SCAN relaxation in a fixed cell, 5 runs (8 atoms, 972 k-points, spin-polarised): from 10 s (2 steps) to 37 s (4 steps) on 16 vCPUs, summing to 98 s."]}}